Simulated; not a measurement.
{"series": "Wet etching by HF, with no further water molecules: Si–OSi(OH)₃, with OH or F on the centre", "what_changes": "the number of F groups on the centre", "about": "These values are gathered from the members' own records, and the series may have further members that aren't given here. A pair of members is compared in the methods that have both. The methods disagree on it if two put it in opposite orders, each by more than any stated margin, and it's otherwise too close to tell if one is within that margin. Signs are counted likewise. A percentage is null where the mean size is within the margin. Agreement between methods doesn't show that they're right.", "quantities": [{"quantity": "the free-energy barrier at 25 °C, in kJ/mol, as the largest rise from the separate reactants, their complex or an intermediate", "methods_and_checks": ["Each cluster is a free molecule, whose name gives the bond that breaks after a dash, or as atoms 1 and 2 of its SMILES, and one step's rate isn't a film's etch rate. The functionals' values are def2-TZVPD single points by PySCF 2.15.1, in SMD water unless another continuum is named, on B3LYP-D4's structures, which a learned potential proposed, and with B3LYP-D4's vibrations. Any CCSD(T) is Psi4 1.11's DLPNO, with MP2's correction to the basis limit and ωB97M-V's solvation. The separate reactants are the cluster alone, and the etchant with its waters, each at 1 mol/L but for water, which is pure. Every method's barrier is along the path whose top is the lowest found by ωB97M-V, though it may start from a minimum beside that path, and every method's highest free energy is on that same path, which needn't be the lowest by the other methods. These calculations missed their check against measurements. ωB97M-V's barriers are 13 kJ/mol (17%) off on average for molecules in water, and order 49 of 53 clearly different pairs rightly, but its differences are about as far off as the measured ones are large. Against films' etch rates it's 27 kJ/mol (30%) off for Si, Ge and their compounds, and 44 (54%) too low for metals' oxides. It orders only 24 of 35 clear pairs of films rightly, and wrongly makes nitride faster than silica in dilute HF, and Ge slower than Si in H₂O₂."], "members": [{"member": "Si(OH)₃–OSi(OH)₃", "note": "Associative.", "ωB97M-V": 93.6, "PBE0-D3(BJ)": 93.9, "r²SCAN-D4": 87.7, "LC-ωPBE-D3(BJ)": 99.5, "CCSD(T)": 102.6, "ωB97M-V in C-PCM": 100.0}, {"member": "Si(OH)₂F–OSi(OH)₃", "note": "Associative.", "ωB97M-V": 95.1, "PBE0-D3(BJ)": 92.3, "r²SCAN-D4": 87.2, "LC-ωPBE-D3(BJ)": 94.8, "CCSD(T)": 104.7, "ωB97M-V in C-PCM": 99.2}, {"member": "SiF₃–OSi(OH)₃", "note": "Associative.", "ωB97M-V": 101.8, "PBE0-D3(BJ)": 101.2, "r²SCAN-D4": 91.7, "LC-ωPBE-D3(BJ)": 101.6, "CCSD(T)": 115.2, "ωB97M-V in C-PCM": 105.2}], "agreement": {"margin": 4.0, "all methods": {"on_each_member's_sign": {"agree": 3, "disagree": 0}, "on_each_pair's_order": {"agree": 1, "disagree": 0, "too_close_to_tell": 2}}, "PBE0-D3(BJ) against ωB97M-V": {"on_each_member's_sign": {"agree": 3, "disagree": 0}, "on_each_pair's_order": {"agree": 2, "disagree": 0, "too_close_to_tell": 1}, "mean_difference": -1.03, "mean_absolute_difference_as_percent_of_the_mean_size": 1.3, "mean_absolute_difference_in_changes_between_members_as_percent_of_their_mean_size": 37.8}, "r²SCAN-D4 against ωB97M-V": {"on_each_member's_sign": {"agree": 3, "disagree": 0}, "on_each_pair's_order": {"agree": 1, "disagree": 0, "too_close_to_tell": 2}, "mean_difference": -7.97, "mean_absolute_difference_as_percent_of_the_mean_size": 8.2, "mean_absolute_difference_in_changes_between_members_as_percent_of_their_mean_size": 51.2}, "LC-ωPBE-D3(BJ) against ωB97M-V": {"on_each_member's_sign": {"agree": 3, "disagree": 0}, "on_each_pair's_order": {"agree": 1, "disagree": 0, "too_close_to_tell": 2}, "mean_difference": 1.8, "mean_absolute_difference_as_percent_of_the_mean_size": 2.2, "mean_absolute_difference_in_changes_between_members_as_percent_of_their_mean_size": 75.6}, "CCSD(T) against ωB97M-V": {"on_each_member's_sign": {"agree": 3, "disagree": 0}, "on_each_pair's_order": {"agree": 2, "disagree": 0, "too_close_to_tell": 1}, "mean_difference": 10.7, "mean_absolute_difference_as_percent_of_the_mean_size": 11.0, "mean_absolute_difference_in_changes_between_members_as_percent_of_their_mean_size": 53.7}, "ωB97M-V in C-PCM against ωB97M-V": {"on_each_member's_sign": {"agree": 3, "disagree": 0}, "on_each_pair's_order": {"agree": 2, "disagree": 0, "too_close_to_tell": 1}, "mean_difference": 4.63, "mean_absolute_difference_as_percent_of_the_mean_size": 4.8, "mean_absolute_difference_in_changes_between_members_as_percent_of_their_mean_size": 36.6}}}, {"quantity": "the path's highest free energy above the separate reactants at 25 °C, in kJ/mol", "methods_and_checks": ["Each cluster is a free molecule, whose name gives the bond that breaks after a dash, or as atoms 1 and 2 of its SMILES, and one step's rate isn't a film's etch rate. The functionals' values are def2-TZVPD single points by PySCF 2.15.1, in SMD water unless another continuum is named, on B3LYP-D4's structures, which a learned potential proposed, and with B3LYP-D4's vibrations. Any CCSD(T) is Psi4 1.11's DLPNO, with MP2's correction to the basis limit and ωB97M-V's solvation. The separate reactants are the cluster alone, and the etchant with its waters, each at 1 mol/L but for water, which is pure. Every method's barrier is along the path whose top is the lowest found by ωB97M-V, though it may start from a minimum beside that path, and every method's highest free energy is on that same path, which needn't be the lowest by the other methods. These calculations missed their check against measurements. ωB97M-V's barriers are 13 kJ/mol (17%) off on average for molecules in water, and order 49 of 53 clearly different pairs rightly, but its differences are about as far off as the measured ones are large. Against films' etch rates it's 27 kJ/mol (30%) off for Si, Ge and their compounds, and 44 (54%) too low for metals' oxides. It orders only 24 of 35 clear pairs of films rightly, and wrongly makes nitride faster than silica in dilute HF, and Ge slower than Si in H₂O₂."], "members": [{"member": "Si(OH)₃–OSi(OH)₃", "ωB97M-V": 93.6, "PBE0-D3(BJ)": 93.4, "r²SCAN-D4": 85.1, "LC-ωPBE-D3(BJ)": 99.5, "CCSD(T)": 102.6, "ωB97M-V in C-PCM": 100.0}, {"member": "Si(OH)₂F–OSi(OH)₃", "ωB97M-V": 95.1, "PBE0-D3(BJ)": 91.7, "r²SCAN-D4": 83.1, "LC-ωPBE-D3(BJ)": 94.8, "CCSD(T)": 104.7, "ωB97M-V in C-PCM": 99.2}, {"member": "SiF₃–OSi(OH)₃", "ωB97M-V": 101.8, "PBE0-D3(BJ)": 101.2, "r²SCAN-D4": 91.7, "LC-ωPBE-D3(BJ)": 101.6, "CCSD(T)": 115.2, "ωB97M-V in C-PCM": 105.2}], "agreement": {"margin": 4.0, "all methods": {"on_each_member's_sign": {"agree": 3, "disagree": 0}, "on_each_pair's_order": {"agree": 1, "disagree": 0, "too_close_to_tell": 2}}, "PBE0-D3(BJ) against ωB97M-V": {"on_each_member's_sign": {"agree": 3, "disagree": 0}, "on_each_pair's_order": {"agree": 2, "disagree": 0, "too_close_to_tell": 1}, "mean_difference": -1.4, "mean_absolute_difference_as_percent_of_the_mean_size": 1.4, "mean_absolute_difference_in_changes_between_members_as_percent_of_their_mean_size": 39.0}, "r²SCAN-D4 against ωB97M-V": {"on_each_member's_sign": {"agree": 3, "disagree": 0}, "on_each_pair's_order": {"agree": 2, "disagree": 0, "too_close_to_tell": 1}, "mean_difference": -10.2, "mean_absolute_difference_as_percent_of_the_mean_size": 10.5, "mean_absolute_difference_in_changes_between_members_as_percent_of_their_mean_size": 42.7}, "LC-ωPBE-D3(BJ) against ωB97M-V": {"on_each_member's_sign": {"agree": 3, "disagree": 0}, "on_each_pair's_order": {"agree": 1, "disagree": 0, "too_close_to_tell": 2}, "mean_difference": 1.8, "mean_absolute_difference_as_percent_of_the_mean_size": 2.2, "mean_absolute_difference_in_changes_between_members_as_percent_of_their_mean_size": 75.6}, "CCSD(T) against ωB97M-V": {"on_each_member's_sign": {"agree": 3, "disagree": 0}, "on_each_pair's_order": {"agree": 2, "disagree": 0, "too_close_to_tell": 1}, "mean_difference": 10.7, "mean_absolute_difference_as_percent_of_the_mean_size": 11.0, "mean_absolute_difference_in_changes_between_members_as_percent_of_their_mean_size": 53.7}, "ωB97M-V in C-PCM against ωB97M-V": {"on_each_member's_sign": {"agree": 3, "disagree": 0}, "on_each_pair's_order": {"agree": 2, "disagree": 0, "too_close_to_tell": 1}, "mean_difference": 4.63, "mean_absolute_difference_as_percent_of_the_mean_size": 4.8, "mean_absolute_difference_in_changes_between_members_as_percent_of_their_mean_size": 36.6}}}, {"quantity": "the free energy of the whole reaction with the neutral reagent, between separate molecules with no explicit water at 25 °C, in kJ/mol", "methods_and_checks": ["Each cluster is a free molecule, whose name gives the bond that breaks after a dash, or as atoms 1 and 2 of its SMILES, and one step's rate isn't a film's etch rate. The functionals' values are def2-TZVPD single points by PySCF 2.15.1, in SMD water unless another continuum is named, on B3LYP-D4's structures, which a learned potential proposed, and with B3LYP-D4's vibrations. Any CCSD(T) is Psi4 1.11's DLPNO, with MP2's correction to the basis limit and ωB97M-V's solvation. The separate reactants are the cluster alone, and the etchant with its waters, each at 1 mol/L but for water, which is pure.", "Against eight measured equilibria, ωB97M-V's net reactions are 28 kJ/mol (109%) too favourable for the four in which HF replaces a borate's OH, and 6 (47%) off on average for the rest.", "Against the NBS tables (Wagman et al., J. Phys. Chem. Ref. Data 11, Suppl. 2, 1982), ωB97M-V in SMD hydrates a lone HF 14 kJ/mol (43%) too weakly, and a water 4 kJ/mol (16%) too strongly, which by itself makes the side with HF too high."], "members": [{"member": "Si(OH)₃–OSi(OH)₃", "ωB97M-V": -34.1, "PBE0-D3(BJ)": -32.7, "r²SCAN-D4": -37.0, "LC-ωPBE-D3(BJ)": -31.2, "CCSD(T)": -33.4, "ωB97M-V in C-PCM": -30.8}, {"member": "Si(OH)₂F–OSi(OH)₃", "ωB97M-V": -26.9, "PBE0-D3(BJ)": -25.4, "r²SCAN-D4": -29.9, "LC-ωPBE-D3(BJ)": -23.7, "CCSD(T)": -26.3, "ωB97M-V in C-PCM": -23.3}, {"member": "SiF₃–OSi(OH)₃", "ωB97M-V": -12.5, "PBE0-D3(BJ)": -11.0, "r²SCAN-D4": -15.7, "LC-ωPBE-D3(BJ)": -8.5, "CCSD(T)": -12.9, "ωB97M-V in C-PCM": -8.7}], "agreement": {"margin": 4.0, "all methods": {"on_each_member's_sign": {"agree": 3, "disagree": 0}, "on_each_pair's_order": {"agree": 3, "disagree": 0}}, "PBE0-D3(BJ) against ωB97M-V": {"on_each_member's_sign": {"agree": 3, "disagree": 0}, "on_each_pair's_order": {"agree": 3, "disagree": 0}, "mean_difference": 1.47, "mean_absolute_difference_as_percent_of_the_mean_size": 6.0, "mean_absolute_difference_in_changes_between_members_as_percent_of_their_mean_size": 0.5}, "r²SCAN-D4 against ωB97M-V": {"on_each_member's_sign": {"agree": 3, "disagree": 0}, "on_each_pair's_order": {"agree": 3, "disagree": 0}, "mean_difference": -3.03, "mean_absolute_difference_as_percent_of_the_mean_size": 12.4, "mean_absolute_difference_in_changes_between_members_as_percent_of_their_mean_size": 1.4}, "LC-ωPBE-D3(BJ) against ωB97M-V": {"on_each_member's_sign": {"agree": 3, "disagree": 0}, "on_each_pair's_order": {"agree": 3, "disagree": 0}, "mean_difference": 3.37, "mean_absolute_difference_as_percent_of_the_mean_size": 13.7, "mean_absolute_difference_in_changes_between_members_as_percent_of_their_mean_size": 5.1}, "CCSD(T) against ωB97M-V": {"on_each_member's_sign": {"agree": 3, "disagree": 0}, "on_each_pair's_order": {"agree": 3, "disagree": 0}, "mean_difference": 0.3, "mean_absolute_difference_as_percent_of_the_mean_size": 2.3, "mean_absolute_difference_in_changes_between_members_as_percent_of_their_mean_size": 5.1}, "ωB97M-V in C-PCM against ωB97M-V": {"on_each_member's_sign": {"agree": 3, "disagree": 0}, "on_each_pair's_order": {"agree": 3, "disagree": 0}, "mean_difference": 3.57, "mean_absolute_difference_as_percent_of_the_mean_size": 14.6, "mean_absolute_difference_in_changes_between_members_as_percent_of_their_mean_size": 2.3}}}]}